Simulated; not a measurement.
{"title": "an adsorbed RuO₃ taking Cl from the terrace, and leaving as RuO₃Cl, on Ru(10-10) with 1 Cl on the cell's terrace", "sort": "a metal adatom's uptake of a ligand, and its desorption", "process": "chemical etching, by neutral molecules or atoms in a vacuum, with no ions, light or solvent", "equation": "*RuO₃ + *Cl → RuO₃Cl(g)", "notation": "A star marks an atom or group that is bound to the metal, and (g) one molecule in the gas. The adatom is written with every ligand that touches it, whether or not that also touches the terrace.", "surface": "Ru(10-10), with one Ru adatom as *RuO₃, and 1 further Cl on the terrace in each cell (1.1 per nm²). A learned potential relaxed 240 arrangements, and DFT 3 of the lowest that have just those ligands on the adatom, a further Cl near it and a whole terrace. The lowest that kept those ligands and the terrace in DFT is used, and another form may be lower.", "series": [{"series": "A metal's adatom takes a ligand from the terrace and desorbs (the element that it takes: Cl; the atoms of that element that it already has: 0; its other ligands, which are O atoms: 3; the atoms of that element on the cell's terrace: 1)", "what_changes": "the metal and its face", "here": "Ru on Ru(10-10)"}, {"series": "A metal's adatom takes a ligand from the terrace and desorbs (the metal and its face: Ru on Ru(10-10); the atoms of that element that it already has: 0; its other ligands, which are O atoms: 3; the atoms of that element on the cell's terrace: 1)", "what_changes": "the element that it takes", "here": "Cl"}, {"series": "A metal's adatom takes a ligand from the terrace and desorbs (the metal and its face: Ru on Ru(10-10); the element that it takes: Cl; the atoms of that element that it already has: 0; the atoms of that element on the cell's terrace: 1)", "what_changes": "its other ligands, which are O atoms", "here": 3}, {"series": "A metal's adatom takes a ligand from the terrace and desorbs (the metal and its face: Ru on Ru(10-10); the element that it takes: Cl; the atoms of that element that it already has: 0; its other ligands, which are O atoms: 3)", "what_changes": "the atoms of that element on the cell's terrace", "here": 1}], "method": {"slab": "The slab was cut from the bulk crystal, with 8 atomic layers. The lowest 4 are held at the bulk's places. For this record DFT relaxed all but the 32 held atoms of the slab's 69 (Ru₆₅O₃Cl), in a periodic cell of 10.79 by 10.07 Å at 122° (0.92 nm²) that is 22.5 Å high.", "dft": "Plane-wave PAW DFT, with a cutoff of 540 eV (around which the plane waves fade out), a 3×3 mesh of k-points centred on Γ, Gaussian smearing of 0.2 eV and a dipole correction. Each gas is one molecule in a box, at the same cutoff. Structures were converged on r²SCAN+rVV10's own forces, to 0.03 eV/Å unless a doubt says otherwise, by our optimiser, in which a learned potential only chooses the next point. Each energy is then a single point with a search for lower electronic states, magnetic ones included.", "search": "Paths were searched with the potential PET-MAD (PET-MAD-S 1.6, learned from r²SCAN without spin), with D3(BJ) added. From 2 choices of reacting atoms it relaxed 95 poses with the bonds half made, tried to climb from 2 of them to saddles, and drove the bonds from 10 other starts, and found 9 paths, repeats included. The choices were of these sorts: with Cl pulled along the terrace; with Cl pulled off the terrace. 3 of the lowest paths were then tried in DFT. The record gives the lowest, preferring those without side reactions. Each saddle has a negative curvature in DFT, and was followed down on both sides. A lower path, or another reaction altogether, may exist. Beside those counts, a second search from 22 new starts, with another learned potential, offered DFT one further path. The path that is given came from it. Lastly, a learned potential tried 251 hops, turns and uptakes, in search of a lower route, with any minima that the terrace's symmetry or an exchange of like atoms relates taken as one. That gave none that DFT confirmed as clearly lower.", "zero_point_terms": "They are harmonic, from the vibrations of 9 atoms at and around the reacting bonds, with all the others held.", "warnings": "The optimiser's points go through the program's interface for dynamics, which can warn of a trajectory's energy whenever the search jumps to an unrelated structure. A real change of electronic state at a given structure shows against its single point, and is then listed as a doubt."}, "known_errors": ["This sort of step hasn't been checked against measurements. In a related check of 14 measured bonds of H, O, Cl and I atoms to metals, r²SCAN+rVV10 overbound by a mean 12% (28% in the four with a halogen), where RPBE erred by 5%.", "In 25 such steps whose site and path were searched again, from other seeds and harder, the barrier moved by a mean 0.09 eV (16%). It fell by 0.1 to 0.2 eV in four, and rose by 0.1 to 0.5 eV in six. ", "Energies are electronic ones, extrapolated to no smearing, with no zero-point, thermal or entropy terms and no spin–orbit coupling. They hold for this slab and coverage, and the slab's size wasn't varied for this case.", "The adatom stands for one that a step edge, an ion or earlier etching has supplied, and the cost of making it isn't included. Real metals often etch through a thicker reacted layer, or as dimers and trimers, which weren't calculated."], "doubts": ["The leaving molecule has an open shell, for which semilocal DFT without spin–orbit coupling is less sure. That bears only on the energies to the gas.", "Some of these results are doubtful; see the notes after them."], "reacting_bonds": {"mechanism_searched": "The adatom binds one more Cl, which may also stay bound to the terrace. The path ends at the adsorbed RuO₃Cl, if that has a minimum, and the desorption is then given only as an energy.", "bonds_to_form": ["Ru65–Cl69"], "bonds_free_to_break_or_stay": ["Ru58–Cl69", "Ru64–Cl69"]}, "outcome": "One saddle was found on the path. The step's largest rise is from the surface before the step to the products apart. The barrier's saddle is that of the approach across the terrace, with the new bond's atoms still 3.4 Å apart. At the path's end the new ligand is on 2 terrace atoms.", "values": [{"quantity": "barrier", "definition": "The energy of the saddle less that of the surface before the step.", "eV": {"r²SCAN+rVV10": 0.53, "rev-vdW-DF2": 0.52, "RPBE": 0.49}, "agreement": "The slab's 2 methods with dispersion span 0.01 eV, or 2% of r²SCAN+rVV10's value.", "zero_point_term_to_add_eV": {"r²SCAN+rVV10": -0.01}}, {"quantity": "reverse barrier", "definition": "The energy of the saddle less that of the path's end.", "eV": {"r²SCAN+rVV10": 0.45, "rev-vdW-DF2": 0.38, "RPBE": 0.23}, "agreement": "The slab's 2 methods with dispersion span 0.07 eV, or 16% of r²SCAN+rVV10's value.", "zero_point_term_to_add_eV": {"r²SCAN+rVV10": -0.02}}, {"quantity": "largest rise", "definition": "Each method's own largest rise from one state to a later one, between the reactants and the products, among the states that it calculated. In r²SCAN+rVV10 it's from the surface before the step to the products apart.", "eV": {"r²SCAN+rVV10": 8.29, "rev-vdW-DF2": 7.82, "RPBE": 5.87}, "agreement": "The slab's 2 methods with dispersion span 0.47 eV, or 6% of r²SCAN+rVV10's value.", "zero_point_term_to_add_eV": {"r²SCAN+rVV10": 0.0}}, {"quantity": "reaction energy", "definition": "The energy of the products apart less that of the surface before the step. It's negative where the step releases energy. The surface after was relaxed from this path's end, and may not be in its lowest form.", "eV": {"r²SCAN+rVV10": 8.29, "rev-vdW-DF2": 7.82, "RPBE": 5.87}, "agreement": "The slab's 2 methods with dispersion agree on the sign, and span 0.47 eV, or 6% of r²SCAN+rVV10's value. RPBE, without dispersion, has the same sign as r²SCAN+rVV10.", "zero_point_term_to_add_eV": {"r²SCAN+rVV10": 0.0}}, {"quantity": "reaction energy before anything leaves", "definition": "The energy of the path's end less that of the surface before the step. The path's end may not be the adsorbed product's lowest form.", "eV": {"r²SCAN+rVV10": 0.08, "rev-vdW-DF2": 0.15, "RPBE": 0.26}, "zero_point_term_to_add_eV": {"r²SCAN+rVV10": 0.01}}, {"quantity": "desorption energy of what leaves", "definition": "The energy of the products apart less that of the path's end. It includes the surface's relaxation afterwards, and no barrier to it was searched for. The path's end may not be the adsorbed product's lowest form.", "eV": {"r²SCAN+rVV10": 8.21, "rev-vdW-DF2": 7.67, "RPBE": 5.61}, "agreement": "The slab's 2 methods with dispersion agree on the sign, and span 0.54 eV, or 7% of r²SCAN+rVV10's value. RPBE, without dispersion, has the same sign as r²SCAN+rVV10.", "zero_point_term_to_add_eV": {"r²SCAN+rVV10": -0.01}}], "rate_constants": {"about": "log₁₀ of rates in s⁻¹ over one saddle at one site, by harmonic transition-state theory. Each takes its method's energies, and r²SCAN+rVV10's quantum vibrations of the atoms that the zero-point terms cover, with those under 50 cm⁻¹ raised to that. The spread is that of the methods with dispersion. It isn't the whole error, since tunnelling, other paths, anharmonic motion and the other atoms' entropy are left out. None is given where a barrier is too low for the theory, or from a molecule that the method binds by under 3kT. They haven't been checked against measurements, and aren't rates of growth or etching.", "tables": [{"of": "From the surface before the step over the saddle. The products lie above this saddle, so the whole step can be far slower.", "rates": [{"celsius": 25, "log10_per_second": {"r²SCAN+rVV10": 3.7, "rev-vdW-DF2": 3.7, "RPBE": 4.3}, "spread_in_decades": 0.0}, {"celsius": 250, "log10_per_second": {"r²SCAN+rVV10": 7.5, "rev-vdW-DF2": 7.6, "RPBE": 7.9}, "spread_in_decades": 0.1}, {"celsius": 600, "log10_per_second": {"r²SCAN+rVV10": 9.6, "rev-vdW-DF2": 9.6, "RPBE": 9.8}, "spread_in_decades": 0.0}]}, {"of": "Backwards from the path's end over the saddle.", "rates": [{"celsius": 25, "log10_per_second": {"r²SCAN+rVV10": 5.6, "rev-vdW-DF2": 6.8, "RPBE": 9.3}, "spread_in_decades": 1.2}, {"celsius": 250, "log10_per_second": {"r²SCAN+rVV10": 8.8, "rev-vdW-DF2": 9.5, "RPBE": 10.9}, "spread_in_decades": 0.7}, {"celsius": 600, "log10_per_second": {"r²SCAN+rVV10": 10.5, "rev-vdW-DF2": 10.9, "RPBE": 11.8}, "spread_in_decades": 0.4}]}]}, "notes": ["A separate search found no form of the adsorbed product that lies more than 0.05 eV below the path's end in r²SCAN+rVV10.", "In rev-vdW-DF2 the atoms' moments differ much from r²SCAN+rVV10's in the surface before the step, the saddle, the path's end and the surface after the step.", "In RPBE the atoms' moments differ much from r²SCAN+rVV10's in the surface before the step, the saddle, the path's end and the surface after the step."], "states": {"about": "All of these are r²SCAN+rVV10's, unless a key names another method. An atom's number is its place in the cell, and a bonded neighbour is any atom within about 1.3 times the sum of the covalent radii, which at a saddle can be a mere contact. Energies count from the surface before the step, with any arriving gas far away. An imaginary wavenumber is from DFT's curvature along a direction that the optimiser's model gave, so its size is a lower limit. Atoms' moments are Hirshfeld's. Where a molecule has no bound empty level, its LUMO is a state of its box. A d band's centre is taken from 10 eV below the Fermi level to 5 eV above. The dipole is the whole cell's, and is positive where its positive end is on top.", "in_order": [{"state": "the surface before the step", "is": "a minimum", "energy_eV": 0.0, "lengths_Å": {"Ru65–Cl69": 4.73, "Ru58–Cl69": 2.39, "Ru64–Cl69": 2.38}, "bonded_neighbours_Å": {"Ru58": "Cl69 2.39, 8 Ru at 2.62 to 2.73", "Ru64": "Cl69 2.38, 8 Ru at 2.59 to 2.75", "Ru65": "O66 2.01, O67 2.07, O68 2.17, Ru57 2.50, Ru54 2.53, Ru60 2.54, Ru52 2.57", "Cl69": "Ru64 2.38, Ru58 2.39"}, "bader_charges_e": {"Ru58": 0.16, "Ru64": 0.14, "Ru65": 0.79, "Cl69": -0.47}, "moments_muB": {"cell": 0.03, "Ru58": -0.5, "Ru64": 0.56, "Ru65": 0.46, "Cl69": 0.0}, "work_function_eV": 5.36, "d_band_centres_from_the_fermi_level_eV": {"Ru58": -1.78, "Ru64": -1.81, "Ru65": -1.61}, "cell's_moment_by_method_muB": {"r²SCAN+rVV10": 0.0, "rev-vdW-DF2": 0.0, "RPBE": 0.0}, "dipole_e_Å": -0.25}, {"state": "the path's start", "is": "a minimum", "energy_eV": 0.0, "lengths_Å": {"Ru65–Cl69": 4.74, "Ru58–Cl69": 2.39, "Ru64–Cl69": 2.38}}, {"state": "the saddle", "is": "a saddle", "energy_eV": 0.53, "lengths_Å": {"Ru65–Cl69": 3.37, "Ru58–Cl69": 2.27, "Ru64–Cl69": 3.52}, "angles_deg": {"Ru58–Cl69–Ru65": 82, "Ru64–Cl69–Ru65": 124}, "imaginary_wavenumber_per_cm": 70, "bonded_neighbours_Å": {"Ru58": "Cl69 2.27, 8 Ru at 2.57 to 2.72", "Ru64": "8 Ru at 2.58 to 2.71", "Ru65": "O66 2.02, O67 2.08, O68 2.14, Ru57 2.50, Ru54 2.54, Ru60 2.57, Ru52 2.58", "Cl69": "Ru58 2.27"}, "bader_charges_e": {"Ru58": 0.19, "Ru64": 0.02, "Ru65": 0.85, "Cl69": -0.48}, "moments_muB": {"cell": 0.88, "Ru58": -0.22, "Ru64": 0.6, "Ru65": 0.71, "Cl69": 0.0}, "work_function_eV": 5.47, "dipole_e_Å": -0.31}, {"state": "the path's end", "is": "a minimum", "energy_eV": 0.08, "lengths_Å": {"Ru65–Cl69": 2.43, "Ru58–Cl69": 2.45, "Ru64–Cl69": 4.42}, "bonded_neighbours_Å": {"Ru58": "Cl69 2.45, 8 Ru at 2.60 to 2.71", "Ru64": "8 Ru at 2.58 to 2.71", "Ru65": "O68 2.02, O66 2.07, O67 2.08, Cl69 2.43, Ru57 2.53, Ru54 2.58, Ru60 2.61, Ru52 2.63", "Cl69": "Ru65 2.43, Ru58 2.45, Ru60 2.65"}, "bader_charges_e": {"Ru58": 0.1, "Ru64": -0.01, "Ru65": 0.93, "Cl69": -0.47}, "moments_muB": {"cell": -0.31, "Ru58": -0.43, "Ru64": 0.65, "Ru65": 0.0, "Cl69": -0.01}, "work_function_eV": 5.26, "dipole_e_Å": -0.2, "other_bonds_since_the_reactants": "Ru60–Cl69 formed"}, {"state": "the surface after the step", "is": "a minimum", "bonded_neighbours_Å": {"Ru58": "8 Ru at 2.60 to 2.70", "Ru64": "8 Ru at 2.60 to 2.70"}, "bader_charges_e": {"Ru58": -0.05, "Ru64": -0.05}, "moments_muB": {"cell": 0.0, "Ru58": -0.77, "Ru64": 0.77}, "work_function_eV": 4.86, "cell's_moment_by_method_muB": {"r²SCAN+rVV10": 0.0, "rev-vdW-DF2": 0.0, "RPBE": 0.0}, "dipole_e_Å": 0.01}, {"state": "the leaving gas", "is": "a molecule of RuO₃Cl", "lengths_Å": {"Ru65–Cl69": 2.2}, "bonded_neighbours_Å": {"Ru65": "O66 1.68, O67 1.68, O68 1.71, Cl69 2.20", "Cl69": "Ru65 2.20"}, "bader_charges_e": {"Ru65": 2.12, "Cl69": -0.33}, "moments_muB": {"molecule": 1.0, "Ru65": 0.45, "O68": 0.43}, "homo_lumo_gap_eV": {"r²SCAN+rVV10": 0.74}}]}, "structures": {"about": "Positions in Å of the reacting groups and the atoms that hold them, with the vacuum along +z. The minima and saddles are r²SCAN+rVV10's. The slab is periodic in its plane, so two bonded atoms may be printed a cell apart.", "the path's start": "Ru52 -1.35 1.11 12.97; Ru54 1.34 1.05 12.93; Ru57 -0.02 -1.09 13.79; Ru58 -2.73 3.20 13.76; Ru59 2.72 -1.00 13.82; Ru60 0.00 3.18 13.78; Ru62 2.65 3.14 13.82; Ru63 -2.64 -1.02 13.81; Ru64 -5.39 3.20 13.74; Ru65 0.07 1.03 15.12; O66 1.25 2.65 15.25; O67 -1.30 -0.52 15.26; O68 1.44 -0.65 15.21; Cl69 -4.08 3.23 15.73", "the saddle": "Ru52 -1.34 1.10 12.97; Ru54 1.34 1.04 12.93; Ru57 -0.01 -1.09 13.79; Ru58 -2.71 3.24 13.77; Ru59 2.71 -1.01 13.82; Ru60 0.01 3.19 13.76; Ru62 2.67 3.14 13.82; Ru63 -2.64 -1.01 13.82; Ru64 -5.42 3.18 13.69; Ru65 0.07 1.02 15.13; O66 1.26 2.65 15.24; O67 -1.30 -0.54 15.26; O68 1.43 -0.63 15.22; Cl69 -2.78 2.63 15.95", "the path's end": "Ru52 -1.33 1.08 12.96; Ru54 1.32 1.05 12.93; Ru57 -0.01 -1.11 13.79; Ru58 -2.71 3.19 13.73; Ru59 2.71 -1.00 13.81; Ru60 -0.01 3.20 13.79; Ru62 2.72 3.13 13.82; Ru63 -2.65 -1.00 13.82; Ru64 -5.42 3.19 13.69; Ru65 0.07 0.99 15.18; O66 1.37 2.60 15.19; O67 -1.29 -0.59 15.27; O68 1.39 -0.52 15.22; Cl69 -1.60 2.64 15.84"}, "notes_on_the_results": {"doubts": ["In r²SCAN+rVV10 this slab is slightly lower with weak magnetic moments, which are probably an artefact of the functional.", "The program warned of the electronic state or energy of the path's end (unconfirmed state)."]}, "run_times": ["search for an adatom's site with the learned potential PET-MAD and D3(BJ), 2 runs (69 atoms): 687 to 719 s each on 16 vCPUs (AMD EPYC).", "r²SCAN+rVV10 relaxation, with the learned potential PET-MAD choosing the steps, 11 runs (64 to 69 atoms): 149 to 1,816 s each on 16 vCPUs (AMD EPYC, Intel Xeon, Intel Xeon 6975P-C).", "r²SCAN+rVV10 single point, with a search for lower electronic states, 14 runs (64 to 69 atoms): 1,552 to 7,667 s each on 16 vCPUs (AMD EPYC, AMD EPYC 9755, Intel Xeon, Intel Xeon 6975P-C, Intel Xeon Platinum 8488C).", "r²SCAN+rVV10 relaxations of a molecule in the DFT code, from several shapes and spins (5 atoms): 1,779 s on 8 vCPUs (Intel Xeon).", "search for the step's paths with the learned potential PET-MAD and D3(BJ) (69 atoms): 263 s on 16 vCPUs (Intel Xeon).", "starts for a second search with the learned potential PET-MAD and D3(BJ) (69 atoms): 211 s on 8 vCPUs (AMD EPYC).", "searches for saddles and their ends with a learned potential, and not DFT, 6 runs (69 atoms): 15 to 93 s each on one shared H100.", "single points on a second search's paths with the learned potential PET-MAD and D3(BJ) (69 atoms): 43 s on 4 vCPUs (AMD EPYC).", "r²SCAN+rVV10 search for saddles and their ends in the DFT code, with the learned potential PET-MAD choosing the steps (69 atoms): 4,879 s on 16 vCPUs (Intel Xeon).", "r²SCAN+rVV10 relaxation of a molecule in the DFT code, with the learned potential PET-MAD choosing the steps, 2 runs (5 atoms): 66 to 301 s each on 8 vCPUs (AMD EPYC, AMD EPYC 9755).", "r²SCAN+rVV10 single point of a molecule in the DFT code, with a search for lower electronic states, 2 runs (5 atoms): 41 s each on 8 vCPUs (AMD EPYC, AMD EPYC 9755).", "rev-vdW-DF2 single point of a molecule in the DFT code, with a search for lower electronic states (5 atoms): 49 s on 8 vCPUs (AMD EPYC).", "RPBE single point of a molecule in the DFT code, with a search for lower electronic states (5 atoms): 30 s on 8 vCPUs (AMD EPYC).", "rev-vdW-DF2 single point, with a search for lower electronic states, 2 runs (69 atoms): 483 to 533 s each on 16 vCPUs (AMD EPYC 9755, Intel Xeon).", "RPBE single point, with a search for lower electronic states, 2 runs (69 atoms): 451 to 497 s each on 16 vCPUs (AMD EPYC 9755, Intel Xeon 6975P-C).", "rev-vdW-DF2 single points on 3 structures in the DFT code, with a search for lower electronic states (69 atoms): 1,310 s on 16 vCPUs (AMD EPYC 9755).", "RPBE single points on 3 structures in the DFT code, with a search for lower electronic states (69 atoms): 1,497 s on 16 vCPUs (Intel Xeon 6975P-C).", "r²SCAN+rVV10 force constants by finite differences in the DFT code, 4 runs (64 to 69 atoms): 1,867 to 7,829 s each on 16 vCPUs (AMD EPYC, Intel Xeon, Intel Xeon 6975P-C).", "r²SCAN+rVV10 force constants by finite differences in the DFT code (5 atoms): 326 s on 8 vCPUs (AMD EPYC).", "relaxations with a learned potential, and not DFT (69 atoms): 1 s on one shared H100.", "r²SCAN+rVV10 rough relaxation of a proposed saddle across its mode in the DFT code, with the learned potential PET-MAD choosing the steps (69 atoms): 1,126 s on 16 vCPUs (AMD EPYC 9755)."]}